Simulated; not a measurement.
{"formula": "MgMn3TiO8", "space_group": "C2/m", "property": "Bader charges", "method": {"name": "r²SCAN+U (U = 1.7 eV on Mn and 1.4 eV on Ti), with Bader's analysis of the density", "program": "our DFT code", "known_error": "In our tests on over 100 crystals, our DFT code's and VASP's mean charges of an element differed by 0.01 e in the median, and by about 0.3 e at most, in perchlorates, where our DFT code's match a calculation with all the electrons."}, "notes": ["Sites are numbered by element in the order of the structure's list, and are given only where an element's atoms differ by 0.05 e or more.", "A Bader charge is not an oxidation state: in a salt it's usually smaller, and in an alloy it also counts how the atoms share the space.", "Our own script averages the atoms' charges, and gives any maximum of the density on a bond between two like atoms of a non-metal or metalloid to those atoms.", "The remaining notes are on the crystal's structure and ground state.", "In our tests on oxides of divalent Mn or Ni, the gap in r²SCAN with a U was mostly too narrow, by up to 1.8 eV.", "r²SCAN+U can choose the wrong magnetic order, or give one to a crystal that really has none."], "caution": "The crystal's structure or ground state is in some doubt; see the notes after the results.", "values": {"mean_charges_e": {"Mg": 1.76, "Mn": 1.84, "Ti": 2.36, "O": -1.2}, "charges_of_unlike_sites_e": {"Mn1": 1.58, "Mn2": 1.97, "O1": -1.21, "O2": -1.08, "O3": -1.26}, "mean_basin_volumes_Å3": {"Mg": 4.5, "Mn": 8.1, "Ti": 6.8, "O": 14.5}}, "structure": {"cell": {"a": 10.163, "b": 5.827, "c": 6.212, "beta": 124.22}, "sites": [["Mg", "2a", 0, 0, 0], ["Mn", "2d", 0, 0.5, 0.5], ["Mn", "4e", 0.25, 0.25, 0], ["Ti", "2b", 0, 0.5, 0], ["O", "4i", 0.2457, 0, 0.1953], ["O", "4i", 0.2637, 0, 0.8089], ["O", "8j", 0.0238, 0.2635, 0.8022]], "relaxed_in": "r²SCAN+U (U = 1.7 eV on Mn and 1.4 eV on Ti)", "starting_structure": "a calculated one from the Materials Project"}, "ground_state": {"method": "r²SCAN+U", "program": "our DFT code", "energy_above_hull_meV_per_atom": 102, "magnetic_order": "antiferromagnetic"}, "notes_on_the_results": {"notes": ["The remaining notes are on the crystal's structure and ground state.", "Another structure of this formula, one from the Materials Project in space group Cm, lies 10 meV per atom below the crystal.", "In rougher runs, whose k-points may differ, another magnetic order lies only 1.3 meV per Mn above the one that is given, and has a gap in r²SCAN+U that is about 0.3 eV narrower."]}, "run_times": {"this_property": ["Our DFT code, r²SCAN+U single point with Bader charges (26 atoms, 144 k-points, spin-polarised): 34 s on 16 vCPUs (AMD EPYC)."]}}